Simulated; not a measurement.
{"formula": "YRh2Sb2", "space_group": "P4/nmm", "property": "magnetic ground state among collinear orders", "method": {"name": "r²SCAN", "program": "dft", "known_error": "On metals with no moment on V to Ni or in an f shell in our tests, it told rightly whether a magnet has a net moment or is an antiferromagnet in 4 of 7, gave moments to 7 of 18 that have no magnetic order, and made weak magnets' moments several times too large. Its competing phases and elements may have used any of our builds. Put on one zero, their energies agreed within 0.13 meV per atom in nine of ten, but about one magnetic run in fifty ended in another state."}, "notes": ["The moments are spins alone, and a site's is that within a sphere whose radius is about 0.4 of its atom's shortest bond.", "A label such as Rh1 counts that element's sites, in the structure's order.", "The values with spin–orbit coupling rest on a further run, with no atom moved and the spins started along c. All the others leave it out.", "The polarisation is averaged over about 0.1 eV.", "The magnetic orders were compared without spin–orbit coupling, which is strong on Rh, and can change which is lowest."], "caution": "Some of these results are doubtful; see the notes after them.", "structure": {"origin_choice": 2, "cell": {"a": 4.423, "c": 10.654}, "sites": [["Y", "2c", 0.25, 0.25, 0.2363], ["Rh", "2a", 0.75, 0.25, 0], ["Rh", "2c", 0.25, 0.25, 0.6284], ["Sb", "2b", 0.75, 0.25, 0.5], ["Sb", "2c", 0.25, 0.25, 0.8662]], "relaxed_in": "r²SCAN", "starting_structure": "a calculated one from the Open Quantum Materials Database"}, "values": {"magnetic_order": "ferromagnetic", "kind_of_order_is_decided_in_this_method": false, "net_moment_μB_per_formula_unit": 0.36, "magnetisation_T": 0.04, "site_moments_μB": {"Rh1": 0.33}, "spin_polarisation_at_fermi_level_percent": 7, "with_spin_orbit": {"sizes_of_spin_moments_μB": {"Rh": {"from": 0.0, "to": 0.3}}, "net_spin_moment_μB_per_formula_unit": 0.33}, "without_it_on_the_same_k_points": {"sizes_of_spin_moments_μB": {"Rh": {"from": 0.0, "to": 0.31}}, "net_spin_moment_μB_per_formula_unit": 0.34}, "list_of_orders": [{"order": "parallel spins", "energy_meV_per_magnetic_atom": 0}, {"order": "spins opposed in none of the Rh1–Rh1 pairs at 3.13 Å and all at 10.65 Å", "energy_meV_per_magnetic_atom": 1.1}, {"order": "spins opposed in half of the Rh1–Rh1 pairs at 3.13 Å and all at 10.65 Å (0.2 μB on Rh)", "energy_meV_per_magnetic_atom": 6.9}, {"order": "spins opposed in half of the Rh1–Rh1 pairs at 3.13 Å and none at 10.65 Å (0.2 μB on Rh)", "energy_meV_per_magnetic_atom": 7.0}]}, "ground_state": {"method": "r²SCAN", "program": "dft", "energy_above_hull_meV_per_atom": 94}, "notes_on_the_results": {"notes": ["By their coarse meshes of k-points, the list's energies can be several meV off.", "The magnetic order is undecided, since the lowest states are too close to rank with confidence. One of them has opposed spins and no net moment, and the values are for another. DFT often gives a metal weak moments that the real one lacks, so this one's may not be real.", "This is the lowest state found from nine collinear starts. The list's distances and energies, per magnetic atom, are from rougher runs with fewer k-points, on the structure relaxed from parallel spins. With the full k-points, and relaxed only where that promised a gain, the best other state lies 0.6 meV per magnetic atom higher. The list leaves out the state without moments, which lies at +10.8. The atoms that count as magnetic here are half of the Rh."]}}